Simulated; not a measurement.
{"property": "XPS core-level shifts at a defect", "host": "zinc-blende ZnS", "formula": "ZnS", "space_group": "F-43m", "defect": "Cl on a site of S next to a vacancy of S", "symbol": "Cl_S–v_S(+1)", "charge": 1, "series": ["Core-level shifts of Cl in zinc-blende ZnS", "Core-level shifts of the host's atoms around a guest on a site of S next to a vacancy of S in zinc-blende ZnS"], "method": "Every value is calculated by DFT, and not measured, in the plane-wave PAW program VASP 6.6.1. The cell has 216 sites, on a lattice from r²SCAN in our DFT code, with one mean-value k-point, a cutoff of 320 eV, a finer grid for the density than usual and the PAW files Cl_GW, S_GW and Zn. The start is the lowest state of this charge in an earlier search of many sites, shapes and spins, in r²SCAN and HSE06. Its relaxation is in the meta-GGA r²SCAN, as a closed shell. That state's bonds, charges and core levels are used to choose at most three atoms, within 5.5 Å of the defect. On that structure, r²SCAN, the screened hybrid HSE06 and the GGA PBEsol give each one's binding energy as the difference of two total energies (ΔSCF), without and with a whole core hole. Its electron leaves the cell, the valence electrons relax, and the atoms and the other core electrons are held. The hole has no spin, and there is no spin–orbit coupling. Such an energy holds a constant of the PAW file, so only its shift is given, from a reference in the same supercell. Our own code aligns each cell with the perfect one by its far atoms' core levels, and takes out the potential of a charged defect's images, as Kumagai and Oba's point charges (Phys. Rev. B 89, 195205) in the crystal's calculated static permittivity. Bader charges are from critic2, with the smooth valence density summed in the whole density's basins, so they can differ from all-electron ones. The warm-ups start from neutral atoms' density, which in a charged cell draws a harmless warning from VASP's mixer (BRMIX).", "definitions": "A positive shift is to a higher binding energy. It's that between two peaks of one sample, with one Fermi level, in the limit of few defects. A defect that moves the Fermi level also moves all the peaks together, which isn't counted. A charged defect's own potential is counted, with no screening by free carriers or by a nearby defect of the other sign. The initial-state part is from the Kohn–Sham core level in the ground state, and the screening part is the rest, which is negative where the electrons screen the hole better than at the reference. The final state is the one that an SCF with a closed shell reached, and there are no satellites, widths or intensities. Few atoms lie beside a dilute defect, so a shift doesn't show that its peak could be seen. A small v is a vacancy.", "lab_check": "This method missed its lab check, whose mark was a mean miss of 25%. On 36 shifts of a host's atom with one or two known bonds changed, r²SCAN's mean miss was 0.63 eV, or 56% of the measured shifts' mean size (59% in HSE06 and 52% in PBEsol). Of the 34 that were measured at 0.3 eV or more, it gave 33 the right sign and 1 almost no shift, but it gave the smaller shift of Si–H in silicon the wrong sign. All are lines of O, C, Si, Ge or As, so no metal's line was checked, and none was measured at a lone defect in a bulk crystal. They are of the same bond at a surface, at an interface or in a film, where its strain, screening and charge differ. Our shift was too large in 13 of the 14 where our defect was charged (mostly O–H), and too small in 15 of the 22 where it was neutral. On 6 shifts between two forms of a guest, mostly in heavily doped or implanted samples, r²SCAN's mean miss was 2.55 eV (89%), with every sign right. Most of that miss is from two shifts in SiO₂ between forms of opposite charge, which it made about 2.5 times too large.", "known_error": "In our tests in r²SCAN, a cell about twice as large moved 35 shifts at 16 charged defects by a mean 0.02 eV (1.5% of their mean size) and at most 0.08, and 12 shifts at 6 neutral ones by a mean 0.04 eV (6%) and at most 0.15, at a deep defect in silicon. A cutoff of 600 eV with harder PAW files for the light elements moved 20 shifts by a mean 0.01 eV (0.7%). Like atoms' core levels in the perfect cells differ by up to 0.04 eV, and mostly by under 0.01, so a shift of under 0.1 eV means little. Searching 61 defects again, with three times the random moves, found a lower state at 7 of their 183 stable charges (4%).", "notes": ["In our tests on a few gas molecules, the frozen core of this PAW file for S made S 2p shifts about 6% larger than all-electron ΔSCF's in PySCF."], "lines": [{"line": "Cl 2p", "atom": "Cl1", "which": "the defect's own Cl", "neighbours_in_r²SCAN": "4 Zn at 2.50 to 2.85 Å", "Bader_charge_in_r²SCAN_e": -0.66, "against": "the line of Cl_S(+1) in the same crystal", "shift_eV": {"r²SCAN": -0.26, "HSE06": -0.27, "PBEsol": -0.24}, "agreement_between_methods": "The three methods agree on the sign. They span 0.03 eV, or 12% of their mean size.", "parts_in_r²SCAN_eV": {"initial_state": -0.25, "screening": -0.01}, "alignment_and_images_included_in_r²SCAN_eV": -0.05, "reference_sites_in_r²SCAN": [{"neighbours": "4 Zn at 2.56 to 2.57 Å", "Bader_charge_e": -0.66}]}, {"line": "Zn 2p", "atom": "Zn2", "which": "the Zn whose bonds the defect changes most, or one of several such, which is on or near a site of its own, 1.5 Å from the nearest part of the defect", "neighbours_in_r²SCAN": "2 S at 2.47 Å, 1 Cl at 2.85 Å and 2 Zn at 2.85 Å", "Bader_charge_in_r²SCAN_e": 0.46, "against": "the line of Zn in the perfect crystal", "shift_eV": {"r²SCAN": 0.67, "HSE06": 0.73, "PBEsol": 0.57}, "agreement_between_methods": "The three methods agree on the sign. They span 0.16 eV, or 24% of their mean size.", "parts_in_r²SCAN_eV": {"initial_state": 0.73, "screening": -0.06}, "alignment_and_images_included_in_r²SCAN_eV": 0.23, "reference_sites_in_r²SCAN": [{"neighbours": "4 S at 2.33 Å", "Bader_charge_e": 0.94}]}, {"line": "S 2p", "atom": "S17", "which": "of the S at and around the defect, the one with the largest initial-state shift, which is on or near a site of its own, 3.8 Å from the nearest part of the defect", "neighbours_in_r²SCAN": "4 Zn at 2.26 to 2.36 Å", "Bader_charge_in_r²SCAN_e": -0.93, "against": "the line of S in the perfect crystal", "shift_eV": {"r²SCAN": 0.44, "HSE06": 0.45, "PBEsol": 0.41}, "agreement_between_methods": "The three methods agree on the sign. They span 0.04 eV, or 9% of their mean size.", "parts_in_r²SCAN_eV": {"initial_state": 0.47, "screening": -0.03}, "alignment_and_images_included_in_r²SCAN_eV": 0.21, "reference_sites_in_r²SCAN": [{"neighbours": "4 Zn at 2.33 Å", "Bader_charge_e": -0.94}]}], "structure_in_r²SCAN": {"shape": "One Cl lies on a 4-fold site of S, with 4 Zn at 2.50 to 2.85 Å. A 4-fold site of S is empty, 3.84 Å from the Cl. Of the host's other atoms, these have drawn together: Zn–Zn from 3.81 to 2.85 Å and Zn–Zn from 3.81 to 2.85 Å.", "largest_force_eV_per_Å": 0.02, "triplet_above_the_closed_shell_at_this_structure_and_k_point_eV": 2.74, "nearest_and_most_shifted_atoms": {"columns": "atom, x, y and z (Å from the defect's middle), Bader charge (e), and initial-state shift (eV; Cl 2p, S 2p and Zn 2p) from its own site in the perfect crystal, or for one of the defect's own atoms from its reference", "rows": ["Cl1 -1.357 -1.358 0.023 -0.66 -0.25", "Zn2 0.531 0.531 -0.986 +0.46 +0.73", "Zn3 0.171 2.429 1.102 +0.74 +0.56", "Zn4 2.430 0.171 1.102 +0.74 +0.56", "Zn5 -2.815 0.101 1.440 +0.97 +0.55", "Zn6 0.101 -2.815 1.440 +0.97 +0.55", "Zn7 -2.799 -2.799 -1.461 +0.97 +0.56", "Zn8 2.943 2.942 -1.594 +0.88 +0.91", "S9 -1.197 1.320 -2.559 -0.93 +0.31", "S10 1.320 -1.197 -2.559 -0.93 +0.31", "S11 1.332 3.942 2.563 -0.93 +0.30", "S12 3.943 1.332 2.563 -0.93 +0.30", "S13 -1.260 3.980 -0.010 -0.93 +0.30", "S14 3.980 -1.260 -0.011 -0.93 +0.30", "S15 1.336 -1.290 2.621 -0.93 +0.40", "S16 -1.290 1.335 2.621 -0.93 +0.40", "S17 1.348 4.073 -2.728 -0.93 +0.47"]}, "references": {"Cl_S(+1)": "One Cl lies on a 4-fold site of S, with 4 Zn at 2.56 to 2.57 Å."}, "primitive_cell_Å": ["2.6951 -2.6951 0.0000", "-2.6951 0.0000 -2.6951", "2.6951 2.6951 0.0000"], "supercell_matrix": [[-3, 0, 3], [-3, 0, -3], [-3, -6, -3]], "nearest_image_Å": 16.2}, "run_times": ["r²SCAN relaxation in VASP, with core levels and a triplet's single point, 2 runs (215 to 216 atoms): 1,536 to 4,014 s each on 16 vCPUs (AMD EPYC).", "r²SCAN relaxation of the perfect cell in VASP, with core levels (216 atoms): 794 s on 16 vCPUs (Intel Xeon).", "r²SCAN single point in VASP, and its Bader charges in critic2, 3 runs (215 to 216 atoms): 1,267 to 1,462 s each on 16 vCPUs (AMD EPYC, Intel Xeon).", "r²SCAN single points without a core hole and with each, in VASP, from a semilocal warm-up, 4 runs (215 to 216 atoms): 948 to 3,997 s each on 16 vCPUs (AMD EPYC).", "HSE06 single point without a core hole, in VASP, from a semilocal warm-up, 3 runs (215 to 216 atoms): 3,225 to 4,514 s each on 16 vCPUs (AMD EPYC, Intel Xeon).", "HSE06 single point with a core hole, in VASP, from a semilocal warm-up, 6 runs (215 to 216 atoms): 3,279 to 4,315 s each on 16 vCPUs (AMD EPYC, Intel Xeon).", "PBEsol single points without a core hole and with each, in VASP, from a semilocal warm-up, 4 runs (215 to 216 atoms): 1,178 to 2,523 s each on 16 vCPUs (AMD EPYC, Intel Xeon).", "PBEsol single point without a core hole, in VASP, from a semilocal warm-up (216 atoms): 475 s on 16 vCPUs (AMD EPYC)."]}